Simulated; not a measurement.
{"material": "amorphous SiO₂/largely crystalline HfO₂ with an oxide layer of 75% Mg and 25% Sc", "family": "dipole layers between amorphous silica and largely crystalline hafnia", "design": {"dopant": "Mg", "codopant": "Sc", "share": 25}, "added_cations_1e14_per_cm2": {"Mg": 5.44, "Sc": 1.81}, "method": "Learned potentials made this structure. NEP89 quenched the two films, and PET-MAD relaxed them, and then, with every mass set to 25 u, melted the middle of the stack at 5000 K, held it at 3200 K for 4.5 ps, cooled it to 1400 K in 9 ps and then to 100 K, and relaxed it. r²SCAN at 500 eV (PAW, Γ point, dipole correction) then relaxed it for up to 12 steps, towards 0.12 eV/Å. Atoms tagged 0 stayed where the potentials put them, and those tagged 2 moved as one body. The undoped stacks' and crystalline oxides' values were calculated beforehand in the DFT code, with the same PAW files. A threshold shift is the vacuum step of a blank, which is the same stack with a layer of HfO₂, less this stack's.", "check_against_measurements": "This method missed its check: for six elements, differences between mean shifts were 0.32 V off, where 0.25 was allowed and predicting no change gives 0.44. That supports a large change's direction, and not its size. The other quantities are unchecked. Measured with Sc alone, in other stacks: −0.05 V for a whole film of its oxide, with fixed charge taken out (Adachi et al., ECS Transactions 11(4), 157, 2007).", "limits": "There is no silicon channel, gate metal or fixed charge, and the layer was put at the interface by hand. The potentials have no explicit long-range electrostatics. PET-MAD's energies favour large dipoles more than r²SCAN's do, so it probably exaggerates differences between layers. The slab's free faces can set its gap. The melt's height is fixed by an assumed volume for each oxide, which the added thickness mostly repeats.", "note": "This is one small glass. Its step scatters from glass to glass by 0.6 to 1.2 V, depending on the layer, so only the mean of many is a prediction. A state's shares are as the DFT code divides it among the atoms, and another division would give other shares.", "zero_of_the_shifts": "The blank only adds HfO₂ to HfO₂, which should shift nothing, yet its vacuum step lies 0.26 ± 0.05 V from that of the stack with no layer, for an unknown cause. So the zero of these shifts is unsure by about that much, and those from the blank were mostly more negative than the measured ones.", "threshold_shift_of_all_cells_V": {"mean": -0.385, "standard_error": 0.079, "cells": 128, "mean_from_the_stack_with_no_layer": -0.121}, "r2SCAN": {"vacuum_step_hafnia_less_silica_eV": -2.155, "slab_gap_eV": 3.511, "highest_filled_state_shares": {"Si": 0.04, "O": 0.94, "Hf": 0.0, "Mg": 0.01, "Sc": 0.0}, "lowest_empty_state_shares": {"Si": 0.0, "O": 0.41, "Hf": 0.59, "Mg": 0.0, "Sc": 0.0}, "threshold_shift_V": 0.762, "largest_force_left_eV_per_angstrom": 0.118, "dopants": {"Mg": {"effective_coordination_number": 3.94, "oxygen_bond_angstrom": 2.007, "share_of_its_oxygens_on_Si": 0.78, "share_of_its_oxygens_on_Hf": 0.28}, "Sc": {"effective_coordination_number": 4.54, "oxygen_bond_angstrom": 2.05, "share_of_its_oxygens_on_Si": 0.44, "share_of_its_oxygens_on_Hf": 0.67}}, "Si_O_Si_bridges": 39, "oxygens_on_one_Si": 18, "O_O_bonds": 0}, "structure_from_the_learned_potentials": {"cell_angstrom": [10.5, 10.5, 28.0], "elements": "Si O O O O O O O O O Si Si O Si O O O O O Si O O Si Si Si O O Si O O O O O Si Si Si Si O O O Si O Si O O Si O Si O O O O O O O Si Si O O Si O Si Si O O Si O O O O O Si Hf Hf O Hf Hf O O O Hf O Hf O O O O O O O O O O O Hf Hf O O O O O O O O O O O Hf O O O Hf O Hf Hf O Hf O O Hf O Hf Hf O O Hf O O Hf O O Hf Hf O Hf O O O Hf O Hf O O Hf Mg O O Mg Mg O O O Mg O O Sc O O Sc Mg Mg", "tags": "01001000000011111010000110011010001111010101011010101011001001100001111011121212221222222221112211222112122112121211121212221112211121211112122111111111111111111", "positions_angstrom": [[1.001, 0.464, 6.173], [0.774, 8.981, 9.92], [0.733, 9.462, 5.547], [10.414, 1.648, 5.832], [3.965, 7.414, 14.529], [9.079, 9.995, 8.51], [3.467, 5.588, 7.386], [7.79, 6.24, 5.185], [2.524, 7.428, 5.56], [0.857, 7.606, 7.498], [3.625, 1.691, 6.637], [9.263, 5.832, 5.768], [9.184, 0.488, 16.994], [3.741, 0.338, 11.783], [4.264, 4.418, 11.337], [8.05, 6.124, 13.776], [8.023, 4.915, 9.409], [1.061, 4.887, 7.735], [2.127, 0.505, 11.825], [0.24, 6.236, 8.128], [2.949, 3.075, 7.124], [9.174, 3.035, 7.865], [0.988, 7.881, 5.896], [9.052, 5.602, 10.465], [2.659, 4.825, 11.108], [4.939, 6.402, 5.237], [7.831, 2.153, 5.807], [0.547, 0.733, 11.702], [10.426, 6.188, 9.719], [4.55, 7.909, 7.317], [5.064, 2.294, 9.807], [6.599, 3.22, 7.865], [0.977, 0.293, 7.779], [2.572, 4.368, 7.998], [7.573, 4.718, 14.503], [0.15, 10.136, 9.034], [3.261, 8.799, 13.954], [7.452, 9.181, 10.447], [10.41, 6.859, 5.175], [4.062, 9.578, 12.752], [3.802, 6.824, 6.352], [1.697, 4.31, 12.234], [9.294, 2.764, 6.241], [8.292, 2.424, 10.07], [5.089, 1.95, 5.969], [7.443, 8.07, 11.635], [2.448, 4.091, 9.609], [7.906, 3.385, 8.842], [10.386, 2.109, 12.208], [3.947, 0.714, 7.87], [4.318, 1.783, 12.216], [9.305, 6.053, 7.392], [0.217, 0.94, 10.091], [6.349, 5.993, 7.347], [1.867, 8.168, 13.408], [5.08, 2.95, 11.335], [7.565, 9.588, 8.841], [6.233, 4.165, 5.41], [9.876, 9.009, 14.898], [6.339, 5.727, 5.74], [6.504, 0.295, 8.615], [5.008, 0.799, 9.128], [9.241, 9.795, 13.59], [2.498, 0.951, 5.725], [7.126, 8.416, 7.822], [6.422, 2.822, 6.278], [9.533, 4.225, 5.516], [8.444, 6.889, 11.176], [5.672, 7.147, 9.583], [2.795, 6.452, 10.997], [4.338, 10.399, 10.327], [5.906, 7.376, 8.052], [1.965, 1.522, 18.932], [9.191, 7.273, 18.998], [3.546, 10.353, 19.177], [8.832, 7.076, 22.396], [5.44, 6.258, 18.896], [1.829, 8.33, 20.812], [4.735, 7.854, 17.778], [1.832, 0.355, 21.006], [3.581, 9.742, 21.295], [5.331, 8.33, 20.814], [8.895, 2.07, 15.536], [0.084, 5.926, 22.819], [3.581, 3.119, 22.766], [8.832, 5.603, 21.01], [0.081, 8.366, 22.768], [5.33, 3.079, 20.81], [7.077, 3.118, 22.766], [7.081, 8.368, 22.771], [3.583, 0.679, 22.82], [5.316, 10.36, 17.182], [1.708, 0.244, 17.397], [5.348, 4.956, 17.295], [3.582, 4.491, 21.295], [0.081, 9.741, 21.298], [5.985, 4.921, 14.494], [6.057, 7.449, 12.243], [0.082, 3.118, 22.764], [7.08, 0.679, 22.825], [1.832, 3.081, 20.81], [7.176, 10.227, 19.126], [10.183, 5.645, 18.505], [3.582, 5.928, 22.822], [3.642, 5.173, 19.223], [8.83, 8.33, 20.814], [5.333, 0.354, 21.006], [0.151, 9.419, 17.075], [3.938, 2.296, 18.259], [5.33, 5.605, 21.007], [6.925, 7.871, 15.622], [7.081, 9.741, 21.3], [1.566, 3.276, 17.96], [1.833, 7.075, 22.394], [7.193, 3.917, 17.464], [8.131, 8.764, 12.992], [8.897, 7.2, 15.232], [8.83, 0.354, 21.011], [0.088, 1.315, 19.427], [5.332, 1.826, 22.394], [6.996, 4.891, 19.255], [8.831, 1.826, 22.395], [5.331, 7.076, 22.396], [7.08, 5.929, 22.82], [8.482, 3.519, 13.881], [5.373, 0.937, 18.83], [7.067, 2.641, 15.936], [0.082, 0.678, 22.82], [1.832, 1.828, 22.393], [10.363, 9.038, 19.022], [9.146, 3.062, 17.596], [3.382, 9.377, 17.167], [7.08, 4.492, 21.295], [0.072, 6.124, 15.425], [0.082, 4.491, 21.294], [7.171, 7.381, 18.771], [6.89, 2.255, 18.658], [9.561, 4.422, 11.439], [8.737, 1.324, 18.812], [1.834, 5.606, 21.003], [0.28, 4.535, 16.829], [3.577, 8.369, 22.765], [8.83, 3.08, 20.811], [3.442, 4.165, 17.573], [0.132, 3.802, 13.254], [1.742, 8.196, 16.767], [10.336, 9.962, 12.401], [4.808, 6.482, 11.038], [1.511, 7.949, 11.393], [0.081, 3.198, 15.284], [9.068, 8.002, 17.14], [2.249, 5.157, 16.357], [8.228, 2.845, 12.015], [8.684, 0.708, 14.074], [6.457, 3.333, 11.933], [6.625, 8.781, 17.392], [3.291, 9.8, 15.231], [8.19, 5.128, 16.061], [5.859, 6.874, 14.214], [10.249, 2.865, 10.246], [1.953, 6.819, 15.261]]}, "structure_after_r2SCAN": {"cell_angstrom": [10.5, 10.5, 28.0], "elements": "Si O O O O O O O O O Si Si O Si O O O O O Si O O Si Si Si O O Si O O O O O Si Si Si Si O O O Si O Si O O Si O Si O O O O O O O Si Si O O Si O Si Si O O Si O O O O O Si Hf Hf O Hf Hf O O O Hf O Hf O O O O O O O O O O O Hf Hf O O O O O O O O O O O Hf O O O Hf O Hf Hf O Hf O O Hf O Hf Hf O O Hf O O Hf O O Hf Hf O Hf O O O Hf O Hf O O Hf Mg O O Mg Mg O O O Mg O O Sc O O Sc Mg Mg", "tags": "01001000000011111010000110011010001111010101011010101011001001100001111011121212221222222221112211222112122112121211121212221112211121211112122111111111111111111", "positions_angstrom": [[1.001, 0.464, 6.173], [0.768, 8.978, 9.876], [0.733, 9.462, 5.547], [10.414, 1.648, 5.832], [3.833, 7.407, 14.426], [9.079, 9.995, 8.51], [3.467, 5.588, 7.386], [7.79, 6.24, 5.185], [2.524, 7.428, 5.56], [0.857, 7.606, 7.498], [3.625, 1.691, 6.637], [9.263, 5.832, 5.768], [9.055, 0.46, 16.786], [3.725, 0.32, 11.729], [4.269, 4.387, 11.322], [7.907, 6.074, 13.578], [8.023, 4.91, 9.39], [1.061, 4.887, 7.735], [2.113, 0.504, 11.788], [0.24, 6.236, 8.128], [2.949, 3.075, 7.124], [9.174, 3.035, 7.865], [0.988, 7.881, 5.896], [9.05, 5.596, 10.441], [2.668, 4.792, 11.082], [4.939, 6.402, 5.237], [7.831, 2.153, 5.807], [0.543, 0.742, 11.645], [10.434, 6.201, 9.72], [4.55, 7.909, 7.317], [5.057, 2.289, 9.791], [6.599, 3.22, 7.865], [0.977, 0.293, 7.779], [2.572, 4.368, 7.998], [7.464, 4.681, 14.318], [0.145, 10.139, 9.012], [3.15, 8.778, 13.803], [7.436, 9.211, 10.454], [10.41, 6.859, 5.175], [4.026, 9.522, 12.648], [3.802, 6.824, 6.352], [1.707, 4.324, 12.225], [9.294, 2.764, 6.241], [8.293, 2.402, 10.045], [5.089, 1.95, 5.969], [7.382, 8.033, 11.57], [2.444, 4.048, 9.599], [7.906, 3.385, 8.842], [10.384, 2.114, 12.159], [3.947, 0.714, 7.87], [4.305, 1.753, 12.196], [9.305, 6.053, 7.392], [0.225, 0.957, 10.042], [6.349, 5.993, 7.347], [1.773, 8.137, 13.229], [5.079, 2.915, 11.324], [7.565, 9.588, 8.841], [6.233, 4.165, 5.41], [9.836, 9.047, 14.764], [6.339, 5.727, 5.74], [6.504, 0.295, 8.615], [5.011, 0.796, 9.112], [9.188, 9.798, 13.456], [2.498, 0.951, 5.725], [7.126, 8.416, 7.822], [6.422, 2.822, 6.278], [9.533, 4.225, 5.516], [8.401, 6.89, 11.087], [5.718, 7.153, 9.589], [2.806, 6.408, 10.911], [4.337, 10.387, 10.289], [5.906, 7.376, 8.052], [1.832, 1.526, 18.676], [9.058, 7.252, 18.763], [3.422, 10.35, 18.936], [8.701, 7.109, 22.137], [5.308, 6.253, 18.639], [1.698, 8.363, 20.553], [4.611, 7.85, 17.547], [1.701, 0.389, 20.747], [3.45, 9.775, 21.036], [5.2, 8.363, 20.555], [8.795, 2.049, 15.352], [-0.047, 5.959, 22.56], [3.45, 3.152, 22.508], [8.7, 5.637, 20.751], [-0.05, 8.399, 22.509], [5.199, 3.113, 20.551], [6.946, 3.151, 22.507], [6.95, 8.402, 22.512], [3.452, 0.712, 22.561], [5.177, 10.348, 16.934], [1.569, 0.232, 17.168], [5.22, 4.961, 17.046], [3.45, 4.524, 21.036], [-0.05, 9.774, 21.039], [5.871, 4.853, 14.343], [5.992, 7.449, 12.187], [-0.049, 3.151, 22.506], [6.949, 0.712, 22.566], [1.701, 3.114, 20.551], [7.038, 10.219, 18.88], [10.076, 5.615, 18.328], [3.451, 5.962, 22.564], [3.517, 5.156, 18.964], [8.699, 8.364, 20.555], [5.202, 0.388, 20.747], [0.03, 9.399, 16.854], [3.815, 2.282, 17.992], [5.199, 5.638, 20.748], [6.826, 7.851, 15.43], [6.95, 9.774, 21.041], [1.446, 3.281, 17.733], [1.702, 7.109, 22.135], [7.048, 3.9, 17.227], [8.14, 8.652, 12.951], [8.787, 7.211, 14.958], [8.699, 0.387, 20.752], [-0.037, 1.327, 19.197], [5.201, 1.859, 22.135], [6.883, 4.909, 19.002], [8.7, 1.86, 22.136], [5.2, 7.109, 22.137], [6.949, 5.962, 22.561], [8.436, 3.506, 13.767], [5.246, 0.933, 18.567], [6.955, 2.592, 15.736], [-0.049, 0.712, 22.562], [1.701, 1.861, 22.134], [10.219, 9.031, 18.795], [9.014, 3.05, 17.377], [3.242, 9.354, 16.954], [6.949, 4.525, 21.036], [-0.059, 6.082, 15.141], [-0.049, 4.525, 21.036], [7.042, 7.385, 18.529], [6.758, 2.255, 18.448], [9.565, 4.417, 11.401], [8.614, 1.324, 18.579], [1.703, 5.639, 20.744], [0.153, 4.533, 16.615], [3.446, 8.402, 22.506], [8.699, 3.113, 20.552], [3.318, 4.149, 17.31], [0.107, 3.832, 13.177], [1.626, 8.161, 16.575], [10.277, 9.977, 12.284], [4.791, 6.435, 10.973], [1.489, 7.852, 11.244], [0.009, 3.144, 15.142], [9.001, 7.916, 16.897], [2.115, 5.14, 16.115], [8.228, 2.724, 11.968], [8.551, 0.699, 13.869], [6.466, 3.28, 11.911], [6.495, 8.79, 17.164], [3.115, 9.818, 15.04], [8.08, 5.117, 15.873], [5.718, 6.813, 14.115], [10.251, 2.874, 10.179], [1.819, 6.796, 15.031]]}, "run_times": ["melt and quench of 2 cells with the learned potential PET-MAD, 64 runs (161 atoms): 1,972 to 5,791 s each on 4 vCPUs (AMD EPYC, Intel Xeon).", "r²SCAN relaxation, 128 runs (161 atoms): 85 to 767 s each on 16 vCPUs (AMD EPYC, Intel Xeon).", "HSE06 single point, 4 runs (161 atoms): 411 to 1,130 s each on 16 vCPUs (AMD EPYC, Intel Xeon)."]}